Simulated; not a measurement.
{"formula": "CaY2Pd2", "space_group": "P4/mbm", "property": "optical response and colour of a metal", "method": {"name": "r²SCAN", "program": "dft", "known_error": "In our tests on 21 metals, its reflectance near 633 nm missed the measured one by 4 percentage points in the median, but by 19 to 28 in copper, TiN and AuAl₂, and in an earlier test by 38 in VN."}, "notes": ["The spectrum is that of independent particles, without local fields or spin–orbit coupling. The free electrons' damping isn't calculated, but taken as 0.1 eV. The transitions between bands are smeared by 0.1 eV, and their lifetimes, which would smooth peaks and dips, are left out.", "A reflectance is a flat surface's at normal incidence, and the colour is that of its mirror reflection in daylight. They and ε are means over polarisations. The film is free-standing and has that mean ε, and the sunlight is AM1.5G. The sphere is far smaller than the wavelength, and a value for a range is a mean over photon energy.", "The lowest plasmon is taken as the first energy at which ε₁ rises through zero with an ε₂ under 2, or under 5 if that zero is sharp. The strongest peak of energy loss can lie far higher. Over 8 eV ε₁ often grazes zero, so the plasmon can be many eV wide, and another zero could have counted. Its energy hasn't been tested against measurement."], "values": {"unscreened_plasma_energy_of_free_electrons_eV": 3.14, "least_unscreened_plasma_energy_over_polarisations_eV": 3.07, "polarisation_of_plasmon_and_onset": "none, as they are those of the mean ε", "lowest_plasmon_eV": 10.23, "interband_onset_eV": null, "reflectance_percent": {"450 nm": 44, "550 nm": 51, "633 nm": 56, "650 nm": 56}, "permittivity_at_633_nm": {"ε1": -5.1, "ε2": 12}, "interband_ε2": {"0.5 eV": 86, "0.75 eV": 52, "1 eV": 37, "1.25 eV": 25, "1.5 eV": 19, "2 eV": 12, "3 eV": 7.2, "5 eV": 5.9}, "plasmonic_quality_−ε1/ε2_at_633_nm": 0.41, "colour_CIELAB": {"L*": 77, "a*": 1, "b*": 8, "C*": 8}, "sunlight_absorbed_by_an_opaque_piece_percent": 40, "daylight_through_a_10_nm_film_percent": 38, "width_of_hyperbolic_range_eV": 0.0, "absorption_of_a_small_sphere_in_water_um2_per_um3": {"400 to 700 nm": 28, "700 to 1350 nm": 6.0}, "mean_interband_ε2_from_800_to_2500_nm": 40}, "structure": {"cell": {"a": 7.897, "c": 3.907}, "sites": [["Ca", "2a", 0, 0, 0], ["Y", "4h", 0.1585, 0.6585, 0.5], ["Pd", "4g", 0.3678, 0.8678, 0]], "relaxed_in": "r²SCAN", "starting_structure": "a calculated one from the Open Quantum Materials Database"}, "ground_state": {"method": "r²SCAN", "program": "dft", "energy_above_hull_meV_per_atom": 47, "magnetic_order": "none"}, "notes_on_the_results": {"notes": ["The free electrons' plasma energy is 3.14 eV (3.1 across c and 3.3 along c). The mean ε₁ first rises through zero at 3.26 eV, but with an ε₂ of 6.9 that is too damped to count as a plasmon. The lowest zero that is sharp, or has little loss, is the plasmon at 10.23 eV.", "The mean ε₂ of the transitions between bands is already over 1 at 0.3 eV, the lowest energy that is looked at, so no onset is given. A clear window, in which it stays under 1 just above the plasmon, is looked for only where the plasmon lies under 5 eV.", "At 633 nm, depending on the polarisation, it reflects 55% across c and 58% along c, a contrast of 3 points.", "The absorption of a small sphere of it in water has no strong, clear peak between 0.5 and 5 eV, but rises to 85 μm² per μm³ by 5 eV. The sphere's plasmon needs ε₁ near −3.5 and a small ε₂.", "From 7.48 eV to 7.85 eV, ε₁ is negative for one polarisation and positive for another, and that is the widest of several such stretches. But to count as hyperbolic it has to be larger in size than ε₂ in both, and no such range is 0.05 eV wide. Within that stretch it comes nearest at 7.72 eV, where ε is −0.53 + 3.4i across c and 0.45 + 2.8i along c."]}, "run_times": {"this_property": ["r²SCAN single point with independent-particle optics (10 atoms, 252 k-points, 63-point k-mesh for the optics, 188 bands, k·p interpolation between the k-points): 81 s on 4 vCPUs (AMD EPYC)."]}}